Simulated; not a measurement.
{"formula": "MgAgAu14", "space_group": "P4/mmm", "property": "electric field gradients and quadrupole couplings", "method": {"name": "r²SCAN", "program": "dft", "known_error": "In our tests on 74 crystals, 83 quadrupole couplings of various elements lay typically 10% from the measured ones, and within 25% four times in five, though small ones can be far off."}, "notes": ["Spin–orbit coupling is left out, which can move the gradients at and beside Au. In our tests it moved some heavy elements' by next to nothing, and Bi's in Bi₂Se₃ by over half."], "caution": "Some of these results are doubtful; see the notes after them.", "structure": {"cell": {"a": 5.807, "c": 8.278}, "sites": [["Mg", "1a", 0, 0, 0], ["Ag", "1c", 0.5, 0.5, 0], ["Au", "1b", 0, 0, 0.5], ["Au", "1d", 0.5, 0.5, 0.5], ["Au", "2e", 0, 0.5, 0.5], ["Au", "2f", 0, 0.5, 0], ["Au", "8r", 0.2482, 0.2482, 0.2468]], "relaxed_in": "r²SCAN", "starting_structure": "a calculated one from the Alexandria database"}, "values": {"sites": null}, "ground_state": {"method": "r²SCAN", "program": "dft", "energy_above_hull_meV_per_atom": 5, "magnetic_order": "none"}, "notes_on_the_results": {"notes": ["The gradients are for atoms at rest. Vzz is the tensor's principal value of largest size, in 10²¹ V/m², and η its asymmetry. C_Q is the size of eQVzz/h, for ¹⁹⁷Au, which has spin 3/2 and Q = +547 mb (Stone, IAEA, INDC(NDS)-0833, 2021). A site's number counts its element's sites in the structure's order. None is given as a value, since a gradient at Au didn't settle.", "The gradient at Au1 didn't settle, since its Vzz of about −0.97 changes by 1.13 on a coarser mesh of k-points.", "The gradient at Au2 didn't settle, since its Vzz of about +2.60 changes by 0.77 on a coarser mesh of k-points.", "The gradient at Au3 didn't settle, since its Vzz of about −0.08 changes by 0.72 on a coarser mesh of k-points.", "At Au4, Vzz = +9.51 at right angles to c (towards a neighbouring Mg) and η = 0.77, so ¹⁹⁷Au has C_Q = 126 MHz and its NQR line at 68.8 MHz.", "At Au5, Vzz = +4.85 along its bonds to Au and Mg and η = 0.77, so ¹⁹⁷Au has C_Q = 64.2 MHz and its NQR line at 35.1 MHz. A coarser mesh of k-points changes it by 10%.", "By Löwdin's projections, Au4's d orbitals hold 9.78 electrons, and dxy + dx²−y² − (dxz + dyz)/2 − dz² is 0.00, with z along the axis of Vzz; Au5's d orbitals hold 9.78 electrons, and dxy + dx²−y² − (dxz + dyz)/2 − dz² is 0.00, with z along the axis of Vzz. These counts move charge from anions to cations, so they compare only between sites with like neighbours, and to about 0.03 electron. A positive imbalance makes Vzz more positive, but uneven p orbitals, which aren't counted, often outweigh it.", "Vzz at other sites: Mg −0.18, Ag +0.36. Vzz at Ag is unsure, since it changes much with the k-points.", "At another element's site that isn't called unsure, a coarser mesh of k-points may change the gradient by up to a quarter, or by 0.04 × 10²¹ V/m² where it is small."]}, "run_times": {"this_property": ["r²SCAN single point with electric field gradients (16 atoms, 640 k-points, 800 eV cutoff): 21 s on 16 vCPUs (AMD EPYC).", "r²SCAN single point with electric field gradients (16 atoms, 288 k-points, 800 eV cutoff): 1.7 min on 4 vCPUs (Intel Xeon).", "r²SCAN single point (16 atoms, 768 k-points): 45 s on 16 vCPUs (Intel Xeon).", "Together these used 24 vCPU-minutes."]}}